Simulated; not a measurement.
{"formula": "Nd2(SO4)3", "space_group": "C2/c", "property": "lattice thermal conductivity", "of": {"temperature_K": 600}, "method": {"name": "the phonons' Boltzmann equation with three-phonon, four-phonon and isotope scattering, and wave-like tunnelling between branches, on forces from r²SCAN", "program": "Our DFT code, phono3py 4.13 and FourPhonon 1.3, with our own scripts for the force constants", "known_error": "In our tests near 300 K, some in PBEsol, crystals that were too anharmonic for this method or had imaginary modes came out at 0.3 to 4 times the measured value."}, "notes": ["An element's sites are numbered in the order in which the structure lists them.", "Wavevectors q are in the reciprocal axes of the conventional cell.", "Our tests of these vibrations against measurement had no crystal with a partly filled 4f shell in the core.", "The remaining notes are on the crystal's structure and ground state.", "Nd is calculated as trivalent, with its 4f electrons held in the core, so their moment and levels are left out. Its PAW file is pslibrary's, regenerated with an added f projector that was set by agreement with VASP.", "The gap in r²SCAN is usually too narrow, but the 4f levels that are left out, above all Pr's and Tb's, can really lie inside a wide gap, and make the real one narrower still."], "caution": "Some of these results are doubtful; see the notes after them.", "values": {"conductivity_W_per_m_K": null}, "structure": {"cell": {"a": 21.549, "b": 6.698, "c": 6.941, "beta": 106.97}, "sites": [["Nd", "8f", 0.1318, 0.1452, 0.1323], ["S", "4e", 0, 0.1668, 0.25], ["S", "8f", 0.1836, 0.3164, 0.6801], ["O", "8f", 0.0235, 0.2861, 0.1088], ["O", "8f", 0.0558, 0.036, 0.3561], ["O", "8f", 0.1476, 0.4968, 0.1272], ["O", "8f", 0.1525, 0.1893, 0.8047], ["O", "8f", 0.1775, 0.1939, 0.4974], ["O", "8f", 0.2489, 0.1471, 0.2091]], "relaxed_in": "r²SCAN", "starting_structure": "a measured one from the Crystallography Open Database"}, "ground_state": {"method": "r²SCAN", "program": "our DFT code", "energy_above_hull_meV_per_atom": 0, "magnetic_order_without_4f_moments": "none"}, "notes_on_the_results": {"notes": ["The conductivity isn't settled, since the calculation gives its phonons a mean width of 20.6% of their frequencies, counting none as over 100%, which is too wide for the method, whose limit is 8%. That width may be the method's error, since the crystal has stiff bonds, with phonons up to 1317 cm⁻¹, and where such bonds swing, as in a molecular ion, this method can overstate four-phonon scattering. Without four-phonon scattering, whose calculated rates are unsure once they are so high, the mean width would be 6.0%. The fitted force constants give no imaginary phonon.", "The solution itself came to 0.81 W/(m K), as a mean over directions. That and the figures below may be far off, and count as no values. In our tests, crystals that were too anharmonic mostly came out at 0.4 to 0.9 times their measured conductivities, but CuI at 4 times. The force constants were fitted to the forces in 70 randomly displaced supercells, with Born charges found by perturbation theory in our DFT code with r²SCAN.", "By direction, the solution came to 0.92 W/(m K) along a, 0.79 along b and 0.72 along c, and its principal values are 0.71, 0.79 and 0.92. The lowest lies 1° from the normal to a and b. These values by direction aren't settled, since the mesh of phonons is too coarse for them.", "The heat capacity is 2.51 MJ/(m³ K). In displacements as large as classical thermal motion's, the cubic forces are 18% of the harmonic ones. The strongest bonds set that figure, which says little of a loosely held atom. Over all the modes, most of which carry little heat, the phonons' widths are on average 20.6% of their frequencies, and would be 6.0% without four-phonon scattering. Four-phonon collisions make 56% of the scattering of those that carry the heat.", "Half of the heat is carried by phonons below 88 cm⁻¹, and nine tenths below 658, in a spectrum that reaches 1317 and whose widest gap runs from 664 to 999. Half is carried by free paths of over 0.43 nm, in modes that hold 3.5% of the heat capacity. Half is carried by phonons that are faster than 1.7 km/s, and half by those that live longer than 0.32 ps. These medians follow whichever modes still carry the heat, so more scattering can raise them.", "By frequency, in steps of 200 cm⁻¹ from zero, the shares of the heat are 70, 10, 7, 4, 0 and 5%, with 5% above 1200. By branch, counted from the lowest at each wavevector, the first 6 carry 17, 11, 4, 12, 3 and 1%, and the other 96 together 51%.", "These are the 8 modes with the largest shares of the heat on this mesh of 150 wavevectors, each with its number of equivalent wavevectors, its frequency, speed and lifetime, and their joint share: branch 4 at q = (1/3, 1/5, 0), ×4, 60 cm⁻¹, 4.2 km/s, 0.75 ps, 4.5%; branch 1 at q = (0, 1/5, 0), ×2, 23 cm⁻¹, 2.1 km/s, 4.2 ps, 3.9%; branch 4 at q = (0, 1/5, 0), ×2, 54 cm⁻¹, 4.2 km/s, 0.98 ps, 3.7%; branch 1 at q = (2/3, 0, −1/5), ×2, 32 cm⁻¹, 2.3 km/s, 3.6 ps, 2.8%; branch 1 at q = (1/3, 0, −1/5), ×2, 24 cm⁻¹, 2.4 km/s, 2.3 ps, 2.6%; branch 1 at q = (1/3, 0, 0), ×2, 13 cm⁻¹, 2.3 km/s, 4.5 ps, 2.1%; branch 2 at q = (1/3, 0, 0), ×2, 15 cm⁻¹, 2.6 km/s, 3.0 ps, 1.9%; branch 1 at q = (1/3, 1/5, 0), ×4, 26 cm⁻¹, 1.6 km/s, 1.3 ps, 1.1%. The modes nearest Γ also stand for the longer waves that the mesh misses, so their shares, and those of the lowest frequencies, depend on the mesh. The four-phonon rates are sampled at random, so the lifetime and share of a mode that is scattered mostly that way can be far off.", "It would be 41% higher without four-phonon scattering, the same with one isotope of each element, and the same by relaxation times, which treat every collision as resisting the flow. Tunnelling between modes gives 85% of it, or 0.69 W/(m K), which is left out of the shares of the heat above. In grains of 100 nm, whose walls scatter every phonon, it is 0.81 W/(m K), or 100% as much. That includes 0.69 W/(m K) of tunnelling, which was calculated again with the walls' scattering added to the modes' widths. Of the heat in those grains, tunnelling aside, half is carried below 92 cm⁻¹ and nine tenths below 660, and the lowest three branches carry 32%. Tunnelling isn't calculated again for the mean values without four-phonon scattering and with one isotope of each element, but is held at 0.69 W/(m K).", "By the fitted force constants, the lowest optical mode at Γ is 43 cm⁻¹, with 90% of its kinetic energy on O (53% on O1 and 29% on O2); and the lowest mode of the waves that double the cell, at the zone-boundary point q = (1, 0, 0), is 27 cm⁻¹, with 65% of its kinetic energy on O (39% on O1 and 16% on O2), 21% on Nd and 14% on S (12% on S1). Under 40 cm⁻¹ the fit can be off by tens of cm⁻¹, and can hide a weak instability. A mode can be low because its atoms are heavy, so these shares needn't show which atom is held most loosely.", "At 600 K its phonons are strongly damped. Heat then also shifts their frequencies, which is left out, and can change the value by a third or more. The widths and the four-phonon share may be too high, and the conductivity too low, since the crystal has stiff bonds, with phonons up to 1317 cm⁻¹, and where such bonds swing, as in a molecular ion, this method can overstate four-phonon scattering. The 4f levels of Nd, which scatter phonons and hold heat in a real crystal, are left out.", "In its harmonic spectrum, by frozen waves, a mode at Γ or on the zone's boundary is too soft, beside the calculation's noise, to be sure of its frequency or that it's real.", "The remaining notes are on the crystal's structure and ground state.", "Learned potentials relaxed some other structures of this formula and put them higher, and DFT didn't calculate them, so one may still be lower."]}, "run_times": {"this_property": ["Drawing of randomly displaced supercells: 4 s on 4 vCPUs (AMD EPYC).", "Our DFT code, r²SCAN single point, 74 runs: from 9 s (136 atoms, 2 k-points) to 59 s (170 atoms, 6 k-points) on 16 vCPUs, summing to 29 min.", "Our DFT code, r²SCAN DFPT permittivity and Born charges with their ground state (34 atoms, 24 k-points): 3.6 min on 16 vCPUs (AMD EPYC).", "phono3py and FourPhonon, phonon Boltzmann transport with three-phonon scattering and randomly sampled four-phonon processes, after a fit of force constants to given forces (34 atoms, 150 three-phonon q-points): 10 min on 16 vCPUs (AMD EPYC).", "Together these used 11 vCPU-hours."]}}